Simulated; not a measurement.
{"formula": "GaSe", "space_group": "R3m", "property": "piezoelectric response", "method": {"name": "r²SCAN+rVV10, from the Berry phases and stresses of strained cells, the Born charges and the vibrations at Γ, at 0 K, with the response to a field in r²SCAN", "program": "dft", "known_error": "In our tests of r²SCAN on three crystals like wurtzite, d₃₃ was 2 to 20% from the measured one, and a soft crystal's coefficients, or those whose electrons' and atoms' parts largely cancel, can be much further off."}, "notes": ["The coefficients are the independent ones of one domain, in Voigt's notation, with x along a and y in the plane of a and b. e is for a held strain, and d for a free crystal.", "The remaining notes are on the crystal's structure and ground state.", "The gap in r²SCAN+rVV10 is typically 20 to 30% too narrow, by our tests."], "caution": "Some of these results are doubtful; see the notes after them.", "structure": {"cell": {"a": 3.755, "c": 24.095}, "sites": [["Ga", "3a", 0, 0, 0], ["Ga", "3a", 0, 0, 0.1009], ["Se", "3a", 0, 0, 0.2853], ["Se", "3a", 0, 0, 0.4823]], "relaxed_in": "r²SCAN+rVV10", "starting_structure": "a calculated one from the Materials Project"}, "values": {"largest_longitudinal_e_C_per_m2": 0.16, "largest_longitudinal_d_pC_per_N": 2.3, "largest_shear_d_pC_per_N": 4.4, "size_of_hydrostatic_d_pC_per_N": 0.8, "largest_longitudinal_g_mV_m_per_N": 26.0, "largest_thickness_coupling_k2_percent": 0.3, "largest_shear_thickness_coupling_k2_percent": 0.7, "largest_clamped_film_e31f_C_per_m2": 0.19, "largest_harvesting_figure_GPa": 0.4, "e_C_per_m2": {"e15": 0.03, "e22": -0.16, "e31": 0.01, "e33": 0.03}, "d_pC_per_N": {"d15": 2.1, "d22": -2.0, "d31": 0.0, "d33": 0.8}, "elastic_constants_GPa": {"C11": 105, "C12": 27.3, "C13": 10.4, "C33": 32.2, "C44": 9.6, "C14": 2.7}}, "ground_state": {"method": "r²SCAN+rVV10", "program": "dft", "energy_above_hull_meV_per_atom": 0, "magnetic_order": "none"}, "notes_on_the_results": {"notes": ["The longitudinal e is largest in size along (x, y, z) = (0.00, −0.99, 0.14), at +0.16 C/m². Of that, +0.61 comes from the electrons with the atoms held, and −0.45 from the atoms' shifts, to which the vibration at 213 cm⁻¹ (53% Ga and 47% Se, by kinetic energy) gives −0.47.", "A plate's most nearly longitudinal thickness vibration has a coupling k² of up to 0.3%, with the plate's normal along (x, y, z) = (0.00, −0.95, 0.31). Along it, the static permittivity with the cell held is 10.0, and the stiffness against stretching is 94 GPa. A shear thickness vibration's k² is up to 0.7%, with the normal along a.", "In a film that its substrate holds in the plane, the transverse coefficient e₃₁,f, which is the charge on its faces for a stretch in the plane, is up to 0.19 C/m² in size, with the film's normal along (x, y, z) = (0.00, −0.99, 0.10). The harvesting figure e₃₁,f²/ε is up to 0.4 GPa, with the normal along (x, y, z) = (0.00, −0.99, 0.15), where the film's relative permittivity is 10.3.", "In size, the largest longitudinal d is 2.3 pC/N, along (x, y, z) = (0.00, −0.95, 0.30). The largest voltage coefficient g of a plate with electrodes on its faces, which is d over the free crystal's permittivity, both along its normal, is 26.0 mV m/N, along (x, y, z) = (0.00, −0.91, 0.42). The largest shear coefficient of any cut is 4.4 pC/N in size, with the field along a, and the shear in a plane that contains the field. The hydrostatic coefficient, which is the polarisation that an equal pressure on all sides gives, is 0.8 pC/N in size. For a field along the polar axis, in whichever sense gives the larger result, the least of the three principal strain coefficients is 0.0 pC/N. That is no further from zero than its error of 0.8 pC/N, so its sign isn't settled.", "The electrons' and the atoms' parts largely cancel, so e and the figures that follow from it are rough."]}, "run_times": {"this_property": ["r²SCAN+rVV10 finite-difference Γ-point phonons with their ground state (4 atoms, 256 k-points): 54 s on 16 vCPUs (AMD EPYC).", "r²SCAN DFPT permittivity and Born charges with their ground state (4 atoms, 256 k-points, 1,176-point k-mesh for the field's response in a reduced basis): 5.2 min on 4 vCPUs (AMD EPYC).", "r²SCAN+rVV10 single point with Berry-phase polarisation, 5 runs (4 atoms, 9×9×9 k-mesh): 26 to 53 s each on 4 vCPUs (AMD EPYC), summing to 3.3 min.", "Together these used 48 vCPU-minutes."]}}